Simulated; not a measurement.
{"formula": "Ba2RhPt", "space_group": "R3m", "property": "optical response and colour of a metal", "method": {"name": "r²SCAN+rVV10", "program": "dft", "known_error": "In our tests on 21 metals, its reflectance near 633 nm missed the measured one by 4 percentage points in the median, but by 19 to 28 in copper, TiN and AuAl₂, and in an earlier test by 38 in VN."}, "notes": ["The spectrum is that of independent particles, without local fields or spin–orbit coupling. The free electrons' damping isn't calculated, but taken as 0.1 eV. The transitions between bands are smeared by 0.1 eV, and their lifetimes, which would smooth peaks and dips, are left out.", "A reflectance is a flat surface's at normal incidence, and the colour is that of its mirror reflection in daylight. They and ε are means over polarisations. The film is free-standing and has that mean ε, and the sunlight is AM1.5G. The sphere is far smaller than the wavelength, and a value for a range is a mean over photon energy. The dip is the lowest clear local minimum from 390 to 750 nm, and its place is only rough.", "These are the figures of the magnetic order that is given, and can change much with that order. The plasma energy and colour can be far off if the moments are false. Local fields would change ε most for light polarised perpendicular to its layers.", "The lowest plasmon is taken as the first energy at which ε₁ rises through zero with an ε₂ under 2, or under 5 if that zero is sharp. The strongest peak of energy loss can lie far higher.", "The remaining notes are on the crystal's structure and ground state.", "r²SCAN+rVV10 can give a metal moments that are too large, or that the real one lacks, and can choose the wrong order."], "caution": "The crystal's structure or ground state is in some doubt; see the notes after the results.", "structure": {"cell": {"a": 4.457, "c": 25.316}, "sites": [["Ba", "3a", 0, 0, 0], ["Ba", "3a", 0, 0, 0.1595], ["Rh", "3a", 0, 0, 0.413], ["Pt", "3a", 0, 0, 0.7465]], "relaxed_in": "r²SCAN+rVV10", "starting_structure": "a calculated one from the Alexandria database"}, "values": {"unscreened_plasma_energy_of_free_electrons_eV": 2.28, "least_unscreened_plasma_energy_over_polarisations_eV": 1.53, "polarisation_of_plasmon_and_onset": "across c", "lowest_plasmon_eV": 6.94, "interband_onset_eV": 0.31, "reflectance_percent": {"450 nm": 43, "550 nm": 42, "633 nm": 44, "650 nm": 46}, "permittivity_at_633_nm": {"ε1": 0.97, "ε2": 14}, "dip_in_reflectance": {"wavelength_nm": 570, "reflectance_percent": 41}, "interband_ε2": {"0.5 eV": 4.9, "0.75 eV": 8.3, "1 eV": 16, "1.25 eV": 17, "1.5 eV": 21, "2 eV": 14, "3 eV": 8.7, "5 eV": 4.3}, "colour_CIELAB": {"L*": 71, "a*": 0, "b*": 0, "C*": 0}, "sunlight_absorbed_by_an_opaque_piece_percent": 55, "daylight_through_a_10_nm_film_percent": 33, "width_of_hyperbolic_range_eV": 0.0, "absorption_of_a_small_sphere_in_water_um2_per_um3": {"400 to 700 nm": 18, "700 to 1350 nm": 5.0}, "mean_interband_ε2_from_800_to_2500_nm": 14}, "ground_state": {"method": "r²SCAN+rVV10", "program": "dft", "energy_above_hull_meV_per_atom": 22, "magnetic_order": "ferromagnetic", "kind_of_order_is_decided_in_this_method": false}, "notes_on_the_results": {"notes": ["The free electrons' plasma energy is 2.28 eV (2.6 across c and 1.5 along c). The plasmon is given for light polarised across c, where the crystal conducts best. That polarisation's ε₁ first rises through zero at 0.50 eV, but with an ε₂ of 9.5 that is too damped to count as a plasmon. The lowest zero that is sharp, or has little loss, is the plasmon at 6.94 eV. By axis, the lowest plasmons are: 6.94 eV (a zero at 0.50 eV is too damped) across c and none under 8 eV (a zero at 0.33 eV is too damped) along c.", "Up to 8 eV, the mean ε₂ of the transitions between bands has a local peak of 24 at 1.6 eV. For light polarised across c, the ε₂ of the transitions between bands first reaches 1 at 0.31 eV. A clear window, in which it stays under 1 just above the plasmon, is looked for only where the plasmon lies under 5 eV.", "At 633 nm, by axis, ε is 0.27 + 18i across c and 2.4 + 6.3i along c. Depending on the polarisation, it reflects 52% across c and 29% along c, a contrast of 23 points.", "Between 0.5 and 5 eV, a small sphere of it in water absorbs with its most prominent peak at 4.28 eV, where its cross-section for each volume is 87 μm² per μm³ and ε is −1.8 + 3.3i for the polarisation that absorbs most. The sphere's plasmon needs ε₁ near −3.5 and a small ε₂.", "From 2.35 eV to 4.61 eV, ε₁ is negative for one polarisation and positive for another, and that is the widest of several such stretches. But to count as hyperbolic it has to be larger in size than ε₂ in both, and no such range is 0.05 eV wide. Within that stretch it comes nearest at 3.52 eV, where ε is −5.0 + 5.9i across c and 5.2 + 6.1i along c.", "The remaining notes are on the crystal's structure and ground state.", "The crystal's relaxation began in space group Cm with 4 atoms in the primitive cell, and ended within 0.03 Å of the higher symmetry of space group R3m.", "The magnetic order is undecided, since no order with opposed spins was tried."]}, "run_times": {"this_property": ["r²SCAN+rVV10 single point with independent-particle optics (4 atoms, 1,575 k-points, 59 empty bands, k·p interpolation between the k-points, spin-polarised): 32 min on 16 vCPUs (AMD EPYC)."]}}